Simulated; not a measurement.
{"formula": "SiSe2", "space_group": "Ibam", "property": "Seebeck coefficient against doping and temperature", "of": {"carriers": "holes"}, "method": {"name": "Boltzmann equation at a constant relaxation time, on HSE06's bands with spin–orbit coupling, as our own script fitted them to its levels and r²SCAN's", "program": "The DFT code and BoltzTraP2 26.3.1", "known_error": "In our only tests with gaps over 1 eV in r²SCAN, on three oxides and TiCoSb, whose gaps reach 2.2 eV, it fell short of all 14 measured coefficients, typically by a third."}, "notes": ["BoltzTraP2 interpolated the bands from 186 k-points that symmetry leaves distinct, and misses further points near the edges by about 1 meV.", "Each mass is that of one parabolic band with as many holes and the same conductivity or Seebeck coefficient.", "The values without an axis are for grains of all orientations side by side.", "While one sign of carrier conducts, the coefficient depends on how the relaxation time changes with energy, and not on its length. The second set of values has scattering in proportion to the density of states, which in doped crystals missed measurements by more, nearly always falling short, and sometimes had the wrong sign.", "The highest power factor is sought among the dopings of 10¹⁷ to 10²¹ per cm³ that give the coefficient the carriers' own sign, and leave the Fermi level within 0.5 eV of the gap.", "Doping only moves the Fermi level in the static crystal's bands, which is crude at 10²¹ per cm³. Phonon drag and polarons are left out, and whether the crystal can be so doped or so heated isn't calculated.", "The remaining notes are on the crystal's structure and ground state.", "A real form can lie above another if it is made at high pressure or temperature. DFT can also misrank two forms, as r²SCAN puts rutile above anatase, and hcp Co above bcc.", "The gap in r²SCAN+rVV10 is typically 20 to 30% too narrow, by our tests."], "caution": "The crystal's structure or ground state is in some doubt; see the notes after the results.", "values": {"net_doping_per_cm3": [1e+18, 1e+19, 1e+20, 1e+21], "seebeck_coefficient_microvolt_per_K": {"300 K": [604, 407, 218, 69], "600 K": [693, 495, 299, 118], "900 K": [736, 537, 340, 148]}, "seebeck_coefficient_with_scattering_by_density_of_states_microvolt_per_K": {"300 K": [542, 345, 163, 55], "600 K": [646, 448, 255, 94], "900 K": [697, 499, 303, 120]}, "seebeck_coefficient_by_axis_microvolt_per_K": {"a": {"300 K": [604, 407, 217, 65], "600 K": [688, 490, 294, 109], "900 K": [726, 528, 330, 137]}, "b": {"300 K": [576, 378, 187, 56], "600 K": [666, 468, 274, 113], "900 K": [724, 526, 330, 153]}, "c": {"300 K": [614, 417, 228, 75], "600 K": [704, 506, 310, 126], "900 K": [746, 548, 350, 157]}}, "conductivity_over_relaxation_time_1e18_per_ohm_m_s": {"300 K": [0.019, 0.19, 1.9, 16], "600 K": [0.017, 0.17, 1.7, 15], "900 K": [0.016, 0.16, 1.5, 14]}, "conductivity_over_relaxation_time_by_axis_1e18_per_ohm_m_s": {"a": {"300 K": [0.025, 0.25, 2.4, 21], "600 K": [0.022, 0.22, 2.2, 19], "900 K": [0.019, 0.19, 1.9, 17]}, "b": {"300 K": [0.0085, 0.084, 0.77, 4.3], "600 K": [0.0059, 0.059, 0.56, 4.3], "900 K": [0.0049, 0.049, 0.48, 4.1]}, "c": {"300 K": [0.025, 0.25, 2.5, 24], "600 K": [0.024, 0.24, 2.4, 23], "900 K": [0.023, 0.23, 2.3, 22]}}, "fermi_level_below_the_valence_band_top_eV": {"300 K": [-0.12, -0.06, 0.01, 0.13], "600 K": [-0.29, -0.17, -0.05, 0.12], "900 K": [-0.49, -0.31, -0.13, 0.1]}, "conductivity_mass_in_electron_masses": {"300 K": [1.5, 1.5, 1.5, 1.7], "600 K": [1.6, 1.6, 1.7, 1.8], "900 K": [1.8, 1.8, 1.8, 2.0]}, "seebeck_mass_in_electron_masses": {"300 K": [2.4, 2.4, 2.4, 2.4], "600 K": [2.3, 2.3, 2.3, 2.2], "900 K": [2.2, 2.2, 2.2, 2.0]}, "highest_power_factor_over_relaxation_time_1e10_W_per_m_K2_s": {"300 K": 11, "600 K": 23, "900 K": 32}, "doping_at_that_power_factor_per_cm3": {"300 K": 3e+20, "600 K": 6e+20, "900 K": 7e+20}, "seebeck_coefficient_at_that_power_factor_microvolt_per_K": {"300 K": 139, "600 K": 160, "900 K": 173}, "gap_of_these_bands_eV": 2.63}, "structure": {"cell": {"a": 5.998, "b": 9.571, "c": 5.849}, "sites": [["Si", "4a", 0, 0, 0.25], ["Se", "8j", 0.2146, 0.1244, 0]], "relaxed_in": "r²SCAN+rVV10", "starting_structure": "a measured one from the Crystallography Open Database"}, "ground_state": {"method": "r²SCAN+rVV10", "program": "dft", "energy_above_hull_meV_per_atom": 15, "magnetic_order": "none"}, "notes_on_the_results": {"notes": ["The bands are r²SCAN's, corrected by a fit to HSE06's own levels at 56 k-points. Near the edges the fit misses a point that is left out of it by about 1 meV, on average.", "The bands have a gap of 2.63 eV, against a gap of 2.05 eV in r²SCAN with spin–orbit coupling.", "Within 0.3 eV of their top, the valence bands have maxima at a point near k = (0.6, 0, 0) (2 valleys). Here k is in the reciprocal axes of the conventional cell. Valleys with a barrier of under 15 meV between them count as one.", "The remaining notes are on the crystal's structure and ground state.", "The crystal lies 15 meV per atom above another structure of this formula, one built by analogy with a form of SiS₂, in space group P2_1/c, whose strongest bonds, judged by their lengths, form layers."]}, "run_times": {"this_property": ["r²SCAN single point, 2 runs (6 atoms): 6 s (72 k-points) and 6 s (245 k-points) on 4 vCPUs (AMD EPYC).", "r²SCAN single point with band energies, 2 runs (6 atoms, 72 k-points): 5 s (bands at 11 k-points) and 7 s (bands at 78 k-points) on 4 vCPUs (AMD EPYC).", "r²SCAN+SOC single point with band energies, 3 runs (6 atoms, 72 k-points): from 13 s (bands at 48 k-points) to 30 s (bands at 147 k-points) on 16 vCPUs, summing to 61 s.", "r²SCAN+SOC single point with band energies, 2 runs (6 atoms, 72 k-points): 15 s (bands at 4 k-points) and 18 s (bands at 11 k-points) on 4 vCPUs (AMD EPYC).", "Gaussian-process model of a hybrid's correction to the bands, 3 runs: 1 to 2 s each on 4 vCPUs (AMD EPYC), summing to 5 s.", "HSE06+SOC single point with band energies, 2 runs (6 atoms, 32 k-points, light settings): 3.5 min (bands at 25 k-points) and 5.1 min (bands at 20 k-points) on 16 vCPUs (AMD EPYC).", "BoltzTraP2, band interpolation and Boltzmann transport (6 atoms, 6 bands, 186 irreducible k-points): 5 s on 4 vCPUs (AMD EPYC).", "BoltzTraP2, band interpolation and search for valleys (6 atoms, 6 bands, 186 irreducible k-points): 3 s on 4 vCPUs (AMD EPYC).", "Together these used 2.6 vCPU-hours."]}}